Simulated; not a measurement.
{"series": "Ta(CH3)* → Ta(CH2)* + H*, on the clean faces of conductors", "what_changes": "the face", "about": "These values are gathered from the members' own records, and the series may have further members that aren't given here. A pair of members is compared in the methods that have both. The methods disagree on it if two put it in opposite orders, each by more than any stated margin, and it's otherwise too close to tell if one is within that margin. Signs are counted likewise. A percentage is null where the mean size is within the margin. Agreement between methods doesn't show that they're right.", "quantities": [{"quantity": "the reaction's energy, in eV", "methods_and_checks": ["Plane-wave PAW DFT. rev-vdW-DF2 made the structures and vibrations, from starts that learned potentials proposed, and r²SCAN+rVV10, optB88-vdW and RPBE are single points on those structures. optB88-vdW is close kin to rev-vdW-DF2, so their agreement shows little, and RPBE has no dispersion, so it binds large fragments too weakly. A star marks what is adsorbed. Each fragment is alone in its cell on a clean face, where a film that grows is crowded and rough. Energies are electronic, with no zero-point energy unless they say so. Against 9 binding energies of H, O and small molecules on Ru, Rh and Ir, derived from measurements, the mean absolute error was 0.33 eV (29% of the mean size) in rev-vdW-DF2, 0.49 (43%) in r²SCAN+rVV10, 0.33 (29%) in optB88-vdW and 0.29 (25%) in RPBE. In rev-vdW-DF2, all of them were too strong. RPBE's error is mostly that of NH₃ and two alkanes, which it binds too weakly or not at all. In rev-vdW-DF2, 7 differences between them of over 0.2 eV (0.61 on average) were 25% off, and 100% had the right sign. So rev-vdW-DF2 missed our pass mark (0.2 eV and 25%, with differences under 50% off and 85% right in sign). Trends between faces are barely tested. No measured case had a halogen, a precursor or a large ligand, or was on Mo or a compound. In all 26 whole reactions that were checked against tabulated enthalpies (of metal halides, carbonyls and RuO₄), all four methods put the way from the gaseous precursor to the film too far uphill, by a mean 1.6 to 1.9 eV a molecule (47% to 57% of the mean size). Their spread doesn't show this error, and how it's shared among the steps is unknown."], "members": [{"member": "Al₃Ta(110)", "rev-vdW-DF2": 0.37, "r²SCAN+rVV10": 0.44, "optB88-vdW": 0.36, "RPBE": 0.49}, {"member": "TaSi₂(10-12)", "rev-vdW-DF2": 0.27, "r²SCAN+rVV10": 0.28, "optB88-vdW": 0.31, "RPBE": 0.5}, {"member": "ε-TaN(10-11)", "rev-vdW-DF2": -0.57, "r²SCAN+rVV10": -0.57, "optB88-vdW": -0.54, "RPBE": -0.22}], "agreement": {"margin": 0.05, "all methods but RPBE": {"on_each_member's_sign": {"agree": 3, "disagree": 0}, "on_each_pair's_order": {"agree": 2, "disagree": 0, "too_close_to_tell": 1}}, "all methods": {"on_each_member's_sign": {"agree": 3, "disagree": 0}, "on_each_pair's_order": {"agree": 2, "disagree": 0, "too_close_to_tell": 1}}, "r²SCAN+rVV10 against rev-vdW-DF2": {"on_each_member's_sign": {"agree": 3, "disagree": 0}, "on_each_pair's_order": {"agree": 3, "disagree": 0}, "mean_difference": 0.0267, "mean_absolute_difference_as_percent_of_the_mean_size": 6.6, "mean_absolute_difference_in_changes_between_members_as_percent_of_their_mean_size": 7.4}, "optB88-vdW against rev-vdW-DF2": {"on_each_member's_sign": {"agree": 3, "disagree": 0}, "on_each_pair's_order": {"agree": 2, "disagree": 0, "too_close_to_tell": 1}, "mean_difference": 0.02, "mean_absolute_difference_as_percent_of_the_mean_size": 6.6, "mean_absolute_difference_in_changes_between_members_as_percent_of_their_mean_size": 5.3}, "RPBE against rev-vdW-DF2": {"on_each_member's_sign": {"agree": 3, "disagree": 0}, "on_each_pair's_order": {"agree": 2, "disagree": 0, "too_close_to_tell": 1}, "mean_difference": 0.233, "mean_absolute_difference_as_percent_of_the_mean_size": 57.9, "mean_absolute_difference_in_changes_between_members_as_percent_of_their_mean_size": 24.5}}}, {"quantity": "the barrier, as the rise from the reactants to the highest of them, the top and the products, in eV", "methods_and_checks": ["Plane-wave PAW DFT. rev-vdW-DF2 made the structures and vibrations, from starts that learned potentials proposed, and r²SCAN+rVV10, optB88-vdW and RPBE are single points on those structures. optB88-vdW is close kin to rev-vdW-DF2, so their agreement shows little, and RPBE has no dispersion, so it binds large fragments too weakly. A star marks what is adsorbed. Each fragment is alone in its cell on a clean face, where a film that grows is crowded and rough. Energies are electronic, with no zero-point energy unless they say so. Against 15 barriers of small molecules on Ru, Rh, Ir and NiAl, derived from measurements (three are those of functionals that match molecular beams, one of them RPBE), the mean absolute error was 0.41 eV (46% of the mean size) in rev-vdW-DF2, 0.50 (55%) in r²SCAN+rVV10, 0.35 (39%) in optB88-vdW and 0.16 (18%) in RPBE. On average rev-vdW-DF2 put the 7 from the gas 0.56 eV (77%) too low, the 5 splittings on the surface 0.29 eV (31%) too low and the 3 recombinations 0.28 eV (22%) too high. In rev-vdW-DF2, 29 differences between them of over 0.2 eV (0.87 on average) were 58% off, and 86% had the right sign. So rev-vdW-DF2 missed our pass mark (0.2 eV and 25%, with differences under 50% off and 85% right in sign). RPBE met it. Trends between faces are barely tested. No measured case had a halogen, a precursor or a large ligand, or was on Mo or a silicide. In all 26 whole reactions that were checked against tabulated enthalpies (of metal halides, carbonyls and RuO₄), all four methods put the way from the gaseous precursor to the film too far uphill, by a mean 1.6 to 1.9 eV a molecule (47% to 57% of the mean size). Their spread doesn't show this error, and how it's shared among the steps is unknown."], "members": [{"member": "Al₃Ta(110)", "rev-vdW-DF2": 0.66, "r²SCAN+rVV10": 0.73, "optB88-vdW": 0.72, "RPBE": 0.8}, {"member": "TaSi₂(10-12)", "rev-vdW-DF2": 1.04, "r²SCAN+rVV10": 1.16, "optB88-vdW": 1.05, "RPBE": 1.21}, {"member": "ε-TaN(10-11)", "rev-vdW-DF2": 0.38, "r²SCAN+rVV10": 0.47, "optB88-vdW": 0.46, "RPBE": 0.7}], "agreement": {"margin": 0.05, "all methods but RPBE": {"on_each_member's_sign": {"agree": 3, "disagree": 0}, "on_each_pair's_order": {"agree": 3, "disagree": 0}}, "all methods": {"on_each_member's_sign": {"agree": 3, "disagree": 0}, "on_each_pair's_order": {"agree": 3, "disagree": 0}}, "r²SCAN+rVV10 against rev-vdW-DF2": {"on_each_member's_sign": {"agree": 3, "disagree": 0}, "on_each_pair's_order": {"agree": 3, "disagree": 0}, "mean_difference": 0.0933, "mean_absolute_difference_as_percent_of_the_mean_size": 13.5, "mean_absolute_difference_in_changes_between_members_as_percent_of_their_mean_size": 7.6}, "optB88-vdW against rev-vdW-DF2": {"on_each_member's_sign": {"agree": 3, "disagree": 0}, "on_each_pair's_order": {"agree": 3, "disagree": 0}, "mean_difference": 0.05, "mean_absolute_difference_as_percent_of_the_mean_size": 7.2, "mean_absolute_difference_in_changes_between_members_as_percent_of_their_mean_size": 10.6}, "RPBE against rev-vdW-DF2": {"on_each_member's_sign": {"agree": 3, "disagree": 0}, "on_each_pair's_order": {"agree": 3, "disagree": 0}, "mean_difference": 0.21, "mean_absolute_difference_as_percent_of_the_mean_size": 30.3, "mean_absolute_difference_in_changes_between_members_as_percent_of_their_mean_size": 27.3}}}]}